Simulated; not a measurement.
{"formula": "Y5Rh2Au2", "space_group": "Cmce", "property": "optical response and colour of a metal", "method": {"name": "r²SCAN", "program": "dft", "known_error": "In our tests on 21 metals, its reflectance near 633 nm missed the measured one by 4 percentage points in the median, but by 19 to 28 in copper, TiN and AuAl₂, and in an earlier test by 38 in VN."}, "notes": ["The spectrum is that of independent particles, without local fields or spin–orbit coupling. The free electrons' damping isn't calculated, but taken as 0.1 eV. The transitions between bands are smeared by 0.1 eV, and their lifetimes, which would smooth peaks and dips, are left out.", "A reflectance is a flat surface's at normal incidence, and the colour is that of its mirror reflection in daylight. They and ε are means over polarisations. The film is free-standing and has that mean ε, and the sunlight is AM1.5G. The sphere is far smaller than the wavelength, and a value for a range is a mean over photon energy.", "r²SCAN puts the filled d bands of Au too high, so any transitions from them begin too low, in a true metal by some tenths of an eV.", "The lowest plasmon is taken as the first energy at which ε₁ rises through zero with an ε₂ under 2, or under 5 if that zero is sharp. The strongest peak of energy loss can lie far higher. Over 8 eV ε₁ often grazes zero, so the plasmon can be many eV wide, and another zero could have counted. Its energy hasn't been tested against measurement."], "structure": {"cell": {"a": 15.316, "b": 7.371, "c": 7.565}, "sites": [["Y", "4a", 0, 0, 0], ["Y", "16g", 0.1318, 0.1723, 0.3279], ["Rh", "8f", 0, 0.1287, 0.6305], ["Au", "8d", 0.2075, 0, 0]], "relaxed_in": "r²SCAN", "starting_structure": "a calculated one from the Alexandria database"}, "values": {"unscreened_plasma_energy_of_free_electrons_eV": 2.59, "least_unscreened_plasma_energy_over_polarisations_eV": 2.1, "polarisation_of_plasmon_and_onset": "along c", "lowest_plasmon_eV": 11.72, "interband_onset_eV": null, "reflectance_percent": {"450 nm": 51, "550 nm": 53, "633 nm": 56, "650 nm": 57}, "permittivity_at_633_nm": {"ε1": -3.3, "ε2": 18}, "interband_ε2": {"0.5 eV": 64, "0.75 eV": 44, "1 eV": 37, "1.25 eV": 30, "1.5 eV": 24, "2 eV": 18, "3 eV": 12, "5 eV": 5.0}, "plasmonic_quality_−ε1/ε2_at_633_nm": 0.18, "colour_CIELAB": {"L*": 78, "a*": 2, "b*": 3, "C*": 4}, "sunlight_absorbed_by_an_opaque_piece_percent": 42, "daylight_through_a_10_nm_film_percent": 28, "width_of_hyperbolic_range_eV": 0.0, "absorption_of_a_small_sphere_in_water_um2_per_um3": {"400 to 700 nm": 18, "700 to 1350 nm": 5.3}, "mean_interband_ε2_from_800_to_2500_nm": 38}, "ground_state": {"method": "r²SCAN", "program": "dft", "energy_above_hull_meV_per_atom": 27, "magnetic_order": "none"}, "notes_on_the_results": {"notes": ["The free electrons' plasma energy is 2.59 eV (2.1 along a, 2.5 along b and 3.1 along c). The plasmon is given for light polarised along c, where the crystal conducts best. That polarisation's ε₁ first rises through zero at 5.55 eV, but with an ε₂ of 4.9 that is too damped to count as a plasmon. With such a loss a zero counts only if its width is under a fifth of its energy, and this one's width is 5.37 eV. The lowest zero that is sharp, or has little loss, is the plasmon at 11.72 eV.", "For light polarised along c, the ε₂ of the transitions between bands is already over 1 at 0.3 eV, the lowest energy that is looked at, so no onset is given. A clear window, in which it stays under 1 just above the plasmon, is looked for only where the plasmon lies under 5 eV.", "At 633 nm, depending on the polarisation, it reflects 50% along a, 57% along b and 60% along c, a contrast of 10 points.", "The absorption of a small sphere of it in water has no strong, clear peak between 0.5 and 5 eV, but rises to 84 μm² per μm³ by 5 eV. The sphere's plasmon needs ε₁ near −3.5 and a small ε₂.", "From 2.37 eV to 3.23 eV, ε₁ is negative for one polarisation and positive for another, and that is the widest of several such stretches. But to count as hyperbolic it has to be larger in size than ε₂ in both, and no such range is 0.05 eV wide. Within that stretch it comes nearest at 2.80 eV, where ε is 3.8 + 12i along a, −5.8 + 12i along b and −4.0 + 12i along c."]}, "run_times": {"this_property": ["r²SCAN single point with independent-particle optics (18 atoms, 144 k-points, 36-point k-mesh for the optics, 318 bands, k·p interpolation between the k-points): 56 s on 16 vCPUs (AMD EPYC)."]}}